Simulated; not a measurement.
{"formula": "AlC4N2H4Br3", "space_group": "C2/c", "property": "band gap under pressure", "method": {"name": "r²SCAN+rVV10, from cells of slightly less and more volume with the shape and atoms relaxed, at 0 K", "program": "dft", "known_error": "In our tests of r²SCAN on nine mostly stiff crystals without moments, the gap's dE/d ln V was on average 1.0 eV from the measured one and its dE/dP 7 meV per GPa, though a soft crystal's error per GPa can be many times that."}, "notes": ["Its molecules, chains or layers are only weakly bound to one another, so the modulus, and any slope per GPa, is rough.", "The remaining notes are on the crystal's structure and ground state.", "The gap in r²SCAN+rVV10 is typically 20 to 30% too narrow, by our tests."], "values": {"gap_slope_with_pressure_meV_per_GPa": -81.8, "gap_slope_with_log_volume_eV": 1.14, "least_direct_gap_slope_with_log_volume_eV": 1.1, "hydrostatic_bulk_modulus_GPa": 13.9}, "structure": {"cell": {"a": 11.09, "b": 6.696, "c": 11.673, "beta": 103.91}, "sites": [["Al", "4e", 0, 0.2142, 0.25], ["C", "8f", 0.1691, 0.0998, 0.4857], ["C", "8f", 0.2361, 0.384, 0.4131], ["N", "8f", 0.1548, 0.2331, 0.3981], ["H", "8f", 0.1051, 0.0245, 0.9746], ["H", "8f", 0.2258, 0.4943, 0.3438], ["Br", "4e", 0, 0.8666, 0.25], ["Br", "8f", 0.1141, 0.3655, 0.1291]], "relaxed_in": "r²SCAN+rVV10", "starting_structure": "a measured one from the Crystallography Open Database"}, "ground_state": {"method": "r²SCAN+rVV10", "program": "dft", "energy_above_hull_meV_per_atom": 199, "band_gap_eV": 2.72, "magnetic_order": "none"}, "notes_on_the_results": {"notes": ["With 2% less and more volume (steps of 0.02 in ln V), and the shape and atoms relaxed, the pressure changes by +0.30 and −0.25 GPa, which is a bulk modulus of 13.9 GPa. Each 1% of volume changes a by 0.27%, b by 0.48% and c by 0.33%, and the angles too.", "The r²SCAN+rVV10 gap changes by −22 meV when squeezed and by +23 meV when stretched, so dE/d ln V is 1.14 eV and dE/dP is −81.8 meV per GPa.", "The least direct gap changes by −22 meV when squeezed and by +22 meV when stretched, so its dE/d ln V is 1.10 eV and its dE/dP is −79.1 meV per GPa."]}, "run_times": {"this_property": ["r²SCAN+rVV10 relaxation in a fixed cell, 9 runs (28 atoms, 108 k-points): from 13 s (1 step) to 39 s (7 steps) on 16 vCPUs, summing to 3.5 min.", "r²SCAN+rVV10 single point with band energies, 3 runs (28 atoms, 24 k-points): from 8 s (bands at 34 k-points) to 12 s (bands at 36 k-points) on 16 vCPUs (AMD EPYC), summing to 29 s.", "Together these used 64 vCPU-minutes."]}}